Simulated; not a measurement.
{"formula": "K3NaNp2Te6", "space_group": "C2/m", "property": "refractive index and optical absorption", "method": {"name": "r²SCAN+rVV10 by independent particles, moved to HSE06's gap, without excitons, local fields, phonons or spin–orbit coupling", "program": "dft", "known_error": "We have no test on magnets, and in our tests on 54 other crystals with direct gaps over 1.2 eV, it missed the refractive index measured below the gap by 3% on average."}, "notes": ["In a magnet one shift for all transitions is crude, and those within an ion's own shell, which colour many such crystals, are missing. Its magnetic order, with its orbitals, has less symmetry than the given structure, and so adds to any difference between polarisations. Domains, or warmth, would average that part out. With Np, spin–orbit coupling could lower the edge by anything from almost nothing to about 1.2 eV, and no value from this spectrum is corrected for that. If p, d or f levels of Np and Te form a band edge, spin–orbit coupling mixes them, which can brighten a weak or forbidden transition, though not one that parity forbids, and can shrink the spread between polarisations. r²SCAN+rVV10 misplaces the f levels of Np, so the transitions from or to them are unreliable.", "Spin–orbit coupling, which is left out, splits a partly filled f shell, and may change the gap and this spectrum markedly.", "The onsets share the error of HSE06's gap. We have no test on such magnets, and in our tests on four magnetic dioxides of actinides HSE06 missed the measured gap by 0.3 eV on average.", "The remaining notes are on the crystal's structure and ground state.", "A partly filled 5f shell has several states in r²SCAN, and a calculation can end in one that is up to 0.1 eV per atom above the lowest, with another gap and another ranking of the magnetic orders.", "The ground state's moments on neptunium are the spins alone, without the orbital moments that spin–orbit coupling brings. The real moments on neptunium, and their order, may be quite different, or they may vanish.", "With moments on an open 5f shell, the gap in r²SCAN+rVV10 was typically one to two thirds of HSE06's in our tests, both without spin–orbit coupling, which may narrow them.", "With spin–orbit coupling a gap in r²SCAN+rVV10 is usually too narrow, so it needn't be nearer the real one than the gap without.", "r²SCAN+rVV10 can choose the wrong magnetic order, or give one to a crystal that really has none."], "caution": "The crystal's structure or ground state is in some doubt; see the notes after the results.", "structure": {"cell": {"a": 7.874, "b": 13.629, "c": 8.445, "beta": 108.02}, "sites": [["K", "2a", 0, 0, 0], ["K", "4g", 0, 0.3417, 0], ["Na", "2d", 0, 0.5, 0.5], ["Np", "4h", 0, 0.1677, 0.5], ["Te", "4i", 0.2186, 0, 0.7088], ["Te", "8j", 0.2476, 0.3237, 0.7132]], "relaxed_in": "r²SCAN+rVV10", "starting_structure": "a calculated one from the Alexandria database"}, "values": {"refractive_index_at_long_wavelengths": 2.52, "electronic_permittivity": 6.34, "refractive_index_at_589_nm": 3.07, "refractive_index_at_589_nm_by_polarisation": {"nearly perpendicular to the ab plane": 2.64, "at 44° from a": 3.24, "at 44° from b": 3.3}, "birefringence_at_long_wavelengths": 0.236, "birefringence_at_589_nm": 0.665, "abbe_number": null, "onset_of_direct_absorption_at_1_per_μm_eV": 1.75, "onset_above_band_gap_eV": 0.07, "onset_of_direct_absorption_at_10_per_μm_eV": 2.08, "direct_absorption_at_589_nm_per_μm": 12, "efficiency_of_an_ideal_solar_cell_0.5_μm_thick_by_direct_absorption_percent": 26.7}, "ground_state": {"method": "r²SCAN+rVV10", "program": "dft", "energy_above_hull_meV_per_atom": 0, "magnetic_order": "antiferromagnetic"}, "notes_on_the_results": {"notes": ["Every transition is moved up by 0.75 eV, which makes the least direct gap 1.70 eV, as in HSE06. The band gap in HSE06 is 1.68 eV, and without phonons nothing is absorbed between the two.", "The transition across r²SCAN+rVV10's least direct gap is forbidden or nearly so: its Kane energy 2|p|²/m is under 0.01 eV. The first transition at that point whose mean Kane energy is 1 eV or more lies 1.84 eV higher.", "Some polarisation reaches 1 per μm at 1.72 eV, and at 1.85 eV all of them do, a spread of 0.13 eV. The first polarisation lies at 36° from b and the last nearly perpendicular to the ab plane, 85° apart.", "Up to 9 eV, the mean ε₂, smoothed by 0.1 eV, has peaks of 4.5 at 2.4 eV, 6.6 at 3.9 eV, 6.5 at 4.5 eV and 7.0 at 7.4 eV.", "Light of 589 nm lies above the direct gap, so the index there is the real part of a complex one, which we haven't tested and which can change fast with the wavelength. The mean index doesn't rise from 656 nm to 486, where it is 3.04 and 2.48, so it has no Abbe number.", "Sunlight (AM1.5G) offers 23.2 mA/cm² above the band gap of 1.68 eV, of which a film 500 nm thick on a mirror, with no reflection at its front, absorbs 21.1. With only the radiative loss of a perfect absorber with that gap, a film's efficiency would be 26.7%.", "The remaining notes are on the crystal's structure and ground state.", "The ground state's band edges weren't searched for again with spin–orbit coupling, so its gap with that may be too wide."]}, "run_times": {"this_property": ["HSE06 single point with band energies, with its SCF unconverged (24 atoms, 8 k-points, bands at 4 k-points, spin-polarised): 4.6 min on 32 vCPUs (Intel Xeon).", "HSE06 single point with band energies, 2 runs (24 atoms, 8 k-points, bands at 4 k-points, spin-polarised): 31 to 52 min each on 32 vCPUs (Intel Xeon).", "PBEsol+U single point, 2 runs (24 atoms, 4 k-points, spin-polarised): 20 s to 9.4 min each on 4 vCPUs (AMD EPYC).", "PBEsol+U search for the lowest filling of the orbitals (24 atoms, 4 k-points, spin-polarised, light settings): 6.4 min on 4 vCPUs (AMD EPYC).", "r²SCAN+rVV10 single point with independent-particle optics, 2 runs (24 atoms, 48 k-points, spin-polarised): 14 min (1 k-point for the optics, 89 empty bands) and 95 min (194 empty bands, k·p interpolation between the k-points) on 32 vCPUs (Intel Xeon).", "Together these used 106 vCPU-hours."]}}